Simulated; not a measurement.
{"formula": "Ag2Nb4O11", "space_group": "Cc", "property": "surface energy and band edges", "of": {"face": "(1 1 0)", "terminations": ["O, with Ag at 0.92 Å, NbO3 at 1.22 Å and NbO at 2.01 Å beneath it as cut", "Ag, with O at 0.26 Å, O at 0.61 Å, Nb at 1.06 Å, O at 1.29 Å, O at 1.45 Å and Nb at 1.72 Å beneath it as cut"]}, "method": {"name": "r²SCAN on a slab", "program": "dft"}, "notes": ["The cut isn't flat, but goes round some atoms.", "The slab's two sides differ, so its energy and stress are their means, and any pair of numbers is in the order of the terminations.", "The slab is bare and stoichiometric. A learned potential (PET-OMat) chose its cut.", "The remaining notes are on the crystal's structure and ground state.", "r²SCAN puts Cu's and Ag's filled d levels too high, so such a compound's gap is typically 0.8 to 1.5 eV too narrow, and can close."], "caution": "Some of these results are doubtful; see the notes after them.", "structure": {"cell": {"a": 11.048, "b": 6.106, "c": 12.822, "beta": 105.65}, "sites": [["Ag", "4a", 0, 0.2367, 0], ["Ag", "4a", 0.1588, 0.261, 0.4807], ["Nb", "4a", 0.0746, 0.3765, 0.7466], ["Nb", "4a", 0.2464, 0.0732, 0.2343], ["Nb", "4a", 0.3349, 0.2384, 0.9938], ["Nb", "4a", 0.3915, 0.4244, 0.7357], ["O", "4a", -0.0094, 0.3656, 0.5728], ["O", "4a", 0.0692, 0.019, 0.7362], ["O", "4a", 0.1474, 0.3645, 0.8943], ["O", "4a", 0.1831, 0.3617, 0.231], ["O", "4a", 0.2315, 0.087, 0.0744], ["O", "4a", 0.2259, 0.2558, 0.7044], ["O", "4a", 0.3022, 0.0071, 0.3871], ["O", "4a", 0.3385, 0.4896, 0.5774], ["O", "4a", 0.4087, 0.2452, 0.2587], ["O", "4a", 0.3999, 0.4142, 0.8885], ["O", "4a", 0.4534, 0.1353, 0.7358]], "relaxed_in": "r²SCAN", "starting_structure": "a measured one from the Crystallography Open Database", "slab": {"atoms": 102, "thickness_A": 15.9, "surface_cell": {"a": 6.31, "b": 12.82, "gamma": 103.7}}}, "values": {"mean_surface_energy_J_per_m2": null, "ionisation_energy_eV": null, "electron_affinity_eV": null}, "ground_state": {"method": "r²SCAN", "program": "dft", "energy_above_hull_meV_per_atom": 4, "magnetic_order": "none"}, "notes_on_the_results": {"notes": ["As cut, the slab has an electric field inside, from a polar cut or from charge that passes between its sides, and it wasn't relaxed. Another termination of this face needn't have one. Such a field tilts a slab's levels, and makes its energy depend on its thickness. So its figures are unreliable, and none is given as a value.", "The cut breaks 14.0 Nb–O (1.99 to 2.63 Å) and 10.2 Ag–O (2.47 to 2.76 Å) bonds per nm², besides 2.5 Ag–O (2.98 to 2.99 Å) contacts, for the two new faces together."], "on_the_method": {"known_error": "None applies, since it gives no value."}}, "run_times": {"this_property": ["The learned potential PET-OMat, first guess at the structure, which DFT may not use (34 atoms): 19 s on 4 vCPUs (AMD EPYC).", "The learned potential PET-OMat, screening and relaxations of candidate slabs, 7 runs: from 2.5 min (at most 128 atoms, 1 face) to 13 min (at most 128 atoms, 12 faces) on 16 vCPUs (AMD EPYC), summing to 34 min.", "r²SCAN single point, 29 runs: from 17 s (34 atoms, 40 k-points) to 14 min (170 atoms, 36 k-points, cell with vacuum) on 16 vCPUs (AMD EPYC), summing to 98 min.", "r²SCAN single point with band energies (34 atoms, 24 k-points, bands at 1 k-point): 27 s on 4 vCPUs (AMD EPYC).", "HSE06 single point with band energies (34 atoms, 24 k-points, bands at 3 k-points): 69 s on 16 vCPUs (AMD EPYC).", "Together these used 35 vCPU-hours.", "These runs were for 11 cuts of its faces together."]}}